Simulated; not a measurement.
{"formula": "Pd9PtCu2", "space_group": "P4/mmm", "property": "magnetic moments under pressure", "method": {"name": "r²SCAN, from cells of slightly less and more volume with the shape and atoms relaxed, at 0 K", "program": "dft", "known_error": "In our tests of r²SCAN on three strongly magnetic metals, the net moment's fall with pressure was within 12% of the measured one in two of them, but three times too small in YFe₂, and in 29 crystals whose d ln m/d ln V was 1 or more, another meta-GGA found no magnetic order in half, and typically differed by a factor of two in the rest."}, "notes": ["The values leave out spin–orbit coupling."], "caution": "The crystal's structure or ground state is in some doubt; see the notes after the results.", "structure": {"cell": {"a": 3.865, "c": 11.599}, "sites": [["Pd", "1a", 0, 0, 0], ["Pd", "2e", 0, 0.5, 0.5], ["Pd", "2g", 0, 0, 0.3367], ["Pd", "4i", 0, 0.5, 0.1725], ["Pt", "1c", 0.5, 0.5, 0], ["Cu", "2h", 0.5, 0.5, 0.3363]], "relaxed_in": "r²SCAN", "starting_structure": "a calculated one from the Alexandria database"}, "values": {"log_moment_slope_with_log_volume": 7.05, "hydrostatic_bulk_modulus_GPa": 186}, "ground_state": {"method": "r²SCAN", "program": "dft", "energy_above_hull_meV_per_atom": 13, "magnetic_order": "ferromagnetic", "kind_of_order_is_decided_in_this_method": false}, "notes_on_the_results": {"notes": ["With 2% less and more volume (steps of 0.02 in ln V), and the shape and atoms relaxed, in the same magnetic order, the pressure changes by +3.92 and −3.50 GPa, which is a bulk modulus of 186 GPa. Each 1% of volume changes a by 0.33% and c by 0.33%.", "The integral of the spin density's size, which is 0.17 μB per atom, changes by −13.75% when squeezed and by +14.46% when stretched, so d ln m/d ln V is 7.05. The net moment changes by −0.250 and +0.262 μB per formula unit.", "The remaining notes are on the crystal's structure and ground state.", "The magnetic order is undecided, since the lowest states are too close to rank with confidence. DFT often gives a metal weak moments that the real one lacks, so this one's may not be real.", "Spin–orbit coupling takes the ground state's largest spin moment from 0.40 to 0.25 μB."]}, "run_times": {"this_property": ["r²SCAN relaxation in a fixed cell, 7 runs (12 atoms, 486 k-points, spin-polarised): from 15 s (1 step) to 58 s (3 steps) on 16 vCPUs, summing to 3.8 min."]}}